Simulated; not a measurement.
{"formula": "Ba4BiTe2Br", "space_group": "I4/mmm", "property": "refractive index and optical absorption", "method": {"name": "r²SCAN+rVV10 by independent particles, moved to HSE06's gap, without excitons, local fields, phonons or spin–orbit coupling", "program": "dft", "known_error": "In our test on PbTe, whose gap spin–orbit coupling nearly closes, this method falsely made it a solar cell of 28% efficiency."}, "notes": ["If p, d or f levels of Bi and Te form a band edge, spin–orbit coupling mixes them, which can brighten a weak or forbidden transition, though not one that parity forbids, and can shrink the spread between polarisations.", "The onsets share the error of HSE06's gap. In our tests on 56 compounds of Tl, Pb or Bi, HSE06 without spin–orbit coupling missed the measured gap by 0.5 eV on average, and was usually too wide.", "Coordinates of k are in the reciprocal axes of the conventional cell.", "The remaining notes are on the crystal's structure and ground state.", "The ground state's two gaps alone don't show whether spin–orbit coupling has inverted the bands.", "Without spin–orbit coupling, the gap in r²SCAN+rVV10 of a compound of Pb, Bi or Po can be far wider than the real one, as it is in PbTe and Bi₂Te₃.", "With spin–orbit coupling a gap in r²SCAN+rVV10 is usually too narrow, unless the bands are inverted, so it needn't be nearer the real one than the gap without."], "caution": "Some of these results are doubtful; see the notes after them.", "values": {"refractive_index_at_long_wavelengths": 2.56, "electronic_permittivity": 6.55, "refractive_index_at_589_nm": 2.74, "refractive_index_at_589_nm_by_polarisation": {"across c": 2.78, "along c": 2.65}, "birefringence_at_long_wavelengths": 0.079, "birefringence_at_589_nm": 0.128, "abbe_number": null, "onset_of_direct_absorption_at_1_per_μm_eV": 1.08, "onset_above_band_gap_eV": 0.06, "onset_of_direct_absorption_at_10_per_μm_eV": 2.23, "direct_absorption_at_589_nm_per_μm": 8.9, "efficiency_of_an_ideal_solar_cell_0.5_μm_thick_by_direct_absorption_percent": 29.2}, "structure": {"cell": {"a": 6.984, "c": 14.032}, "sites": [["Ba", "4c", 0, 0.5, 0], ["Ba", "4e", 0, 0, 0.2445], ["Bi", "2a", 0, 0, 0], ["Te", "4d", 0, 0.5, 0.25], ["Br", "2b", 0, 0, 0.5]], "relaxed_in": "r²SCAN+rVV10", "starting_structure": "a calculated one from the Alexandria database"}, "ground_state": {"method": "r²SCAN+rVV10", "program": "dft", "energy_above_hull_meV_per_atom": 20, "magnetic_order": "none"}, "notes_on_the_results": {"notes": ["Spin–orbit coupling takes much of HSE06's gap, so this spectrum, which lacks it, may be far from the real one.", "Every transition is moved up by 0.30 eV, which makes the least direct gap 1.04 eV, as in HSE06. That is also its band gap, to within 0.02 eV.", "The transition across r²SCAN+rVV10's least direct gap, at the zone-boundary point k = (0, 0, 1), is weak: its Kane energy 2|p|²/m is 0.61 eV, as a mean over polarisations (0.00 across c and 1.8 along c). Several states lie at each end, and the Kane energy is summed over those at one end. The first transition at that point whose mean Kane energy is 1 eV or more lies 0.59 eV higher.", "Some polarisation reaches 1 per μm at 1.04 eV, and at 1.27 eV all of them do, a spread of 0.23 eV. By axis, it is first reached at 1.27 eV across c and 1.04 eV along c.", "Up to 8 eV, the mean ε₂, smoothed by 0.1 eV, has a peak of 7.8 at 5.5 eV.", "Light of 589 nm lies above the direct gap, so the index there is the real part of a complex one, which we haven't tested and which can change fast with the wavelength. The mean index rises by 0.1201 from 656 to 486 nm, for an Abbe number of 14.5, which doesn't count, since the crystal absorbs at or near those wavelengths.", "Sunlight (AM1.5G) offers 47.2 mA/cm² above the band gap of 1.02 eV, of which a film 500 nm thick on a mirror, with no reflection at its front, absorbs 43.6. With only the radiative loss of a perfect absorber with that gap, a film's efficiency would be 29.2%.", "Spin–orbit coupling, which is left out, narrows the least direct gap by 0.47 eV, and may move the onsets by as much. The absorption at 589 nm could then be much stronger. A solar cell's efficiency could be far from this one.", "Spin–orbit coupling may invert these bands, which would make this spectrum's edge false."]}, "run_times": {"this_property": ["HSE06 single point with band energies (8 atoms, 75 k-points, bands at 3 k-points): 26 s on 16 vCPUs (Intel Xeon).", "r²SCAN+rVV10 single point with independent-particle optics (8 atoms, 5×5×5 k-mesh, 124 bands, k·p interpolation between the k-points): 42 s on 4 vCPUs (AMD EPYC).", "r²SCAN+rVV10 single point with independent-particle optics (8 atoms, 5×5×5 k-mesh, 1 k-point for the optics, 36 empty bands): 53 s on 4 vCPUs (Intel Xeon).", "Together these used 13 vCPU-minutes."]}}